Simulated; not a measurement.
{"formula": "YCu3Ni4O12", "space_group": "Im-3", "property": "electric field gradients and quadrupole couplings", "method": {"name": "r²SCAN+U (U = 3 eV on Cu and 2.4 eV on Ni)", "program": "our DFT code", "known_error": "In our tests on 74 crystals, none a known magnet or with a U, 83 quadrupole couplings lay typically 10% from the measured ones, but small ones can be far off, and in four salts with nearly degenerate d orbitals Fe's Mössbauer splittings were mostly 1.6 to 3 times too large."}, "notes": ["The gradients are for atoms at rest. Vzz is the tensor's principal value of largest size. A coupling is the size of eQVzz/h, for the isotope's tabulated quadrupole moment Q (Stone, IAEA, INDC(NDS)-0833, 2021).", "The gradient at Ni is less sure than the known error says. In our repeats of gradients over 0.3 × 10²¹ V/m² that passed our other checks, our DFT code's and VASP's sizes differed by over a quarter at 17 of 48 sites of Ni and 12 of 44 of Ir, against 4% of all others.", "The gradients are those of the magnetic state, whose order, uneven filling of the orbitals or slight distortion can give a site a gradient or an asymmetry that the structure's symmetry forbids. Where it makes a site's atoms differ, the largest is given. An NQR line leaves out the hyperfine field of that order, which would split it.", "The remaining notes are on the crystal's structure and ground state.", "r²SCAN+U can choose the wrong magnetic order, or give one to a crystal that really has none."], "caution": "Some of these results are doubtful; see the notes after them.", "values": {"sites": {"Y": {"Vzz_1e21_V_per_m2": 0.0}, "Cu": {"Vzz_1e21_V_per_m2": -12.0, "asymmetry": 0.28, "Vzz_axis": "along ⟨100⟩", "isotope": "63Cu", "quadrupole_coupling_size_MHz": 63.6, "highest_NQR_line_MHz": 32.2}, "Ni": {"Vzz_1e21_V_per_m2": -1.44, "asymmetry": 0.0, "isotope": "61Ni", "quadrupole_coupling_size_MHz": 5.65, "highest_NQR_line_MHz": 2.83}, "O": {"Vzz_1e21_V_per_m2": -13.5, "asymmetry": 0.11, "isotope": "17O", "quadrupole_coupling_size_MHz": 8.38, "highest_NQR_line_MHz": 2.51}}}, "structure": {"cell": {"a": 7.186}, "sites": [["Y", "2a", 0, 0, 0], ["Cu", "6b", 0, 0.5, 0.5], ["Ni", "8c", 0.25, 0.25, 0.25], ["O", "24g", 0, 0.171, 0.3058]], "relaxed_in": "r²SCAN+U (U = 3 eV on Cu and 2.4 eV on Ni)", "starting_structure": "a calculated one from the Materials Project"}, "ground_state": {"method": "r²SCAN+U", "program": "our DFT code", "energy_above_hull_meV_per_atom": 38, "magnetic_order": "ferromagnetic"}, "notes_on_the_results": {"notes": ["By Löwdin's projections, Cu's d orbitals hold 9.20 electrons, and dxy + dx²−y² − (dxz + dyz)/2 − dz² is −0.67, with z along the axis of Vzz. These counts move charge from anions to cations, so they compare only between sites with like neighbours, and to about 0.03 electron. A positive imbalance makes Vzz more positive, but uneven p orbitals, which aren't counted, often outweigh it.", "At Ni and O, a coarser mesh of k-points may change the gradient by up to a quarter, or by 0.04 × 10²¹ V/m² where it is small.", "The remaining notes are on the crystal's structure and ground state.", "The Ni ions lie on a symmetry axis and, by a rough count from the net moment, may have their d level partly filled, and no run started from a Jahn–Teller distortion that alternates from ion to ion. So r²SCAN+U could have missed a gap that needs such a distortion, or an order of the orbitals or charges.", "The electrons with a U may settle in several states, and this is the lowest that a search found in this cell.", "The crystal comes out as a metal with its U, which suits insulators: a U favours moments, and an order of charges or orbitals that would open a gap can be missed."]}, "run_times": {"this_property": ["Our DFT code, r²SCAN+U single point with electric field gradients, 2 runs (20 atoms, spin-polarised): 30 s (8×8×8 k-mesh) and 31 s (10×10×10 k-mesh) on 16 vCPUs (AMD EPYC).", "Our DFT code, r²SCAN+U single point (20 atoms, 8×8×8 k-mesh, spin-polarised): 29 s on 16 vCPUs (AMD EPYC).", "Together these used 24 vCPU-minutes."]}}